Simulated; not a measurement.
{"formula": "Ge3Te2Se", "space_group": "P-3m1", "property": "point defect", "of": {"defect": "Se vacancy"}, "method": {"name": "r²SCAN+rVV10 supercell at one k-point, searched from several starting structures in PBEsol, corrected for its size, and set against HSE06's band edges", "program": "VASP 6.6.1, with our DFT code for the band edges and the permittivity, and pydefect 0.10.1 for the correction", "known_error": "Seven anion vacancies' levels were 0.6 eV from measured ones on average; formation energies were 0.5 eV off for Schottky and Frenkel pairs, nearly all in halides, and a like calculation of neutral oxygen vacancies was 0.8 eV off."}, "notes": ["The remaining notes are on the crystal's structure and ground state.", "With spin–orbit coupling a gap in r²SCAN+rVV10 is usually too narrow, so it needn't be nearer the real one than the gap without."], "caution": "Some of these results are doubtful; see the notes after them.", "values": {"host_band_gap_eV": 0.42, "stable_charges": [2, 0], "further_charges_may_be_stable": true, "transition_levels": [{"charges": "+2/0", "above_valence_band_eV": 0.11, "below_conduction_band_eV": 0.32}], "formation_energy_with_fermi_level_at_valence_band_top_eV": {"+2": 2.46, "+1": 2.85, "0": 2.67}, "formation_energy_with_fermi_level_in_mid_gap_eV": 2.67, "growth_for_these_energies": {"favours_the_defect": "most", "chemical_potentials_from_elements_at_0_K_eV": {"Se": -0.48}, "in_equilibrium_with": ["the phases into which the crystal would decompose, in its place", "elemental Ge", "solid GeSe from Alexandria"]}, "opposite_growth": {"chemical_potentials_from_elements_at_0_K_eV": {"Se": -0.42}, "in_equilibrium_with": ["the phases into which the crystal would decompose, in its place", "solid GeSe from Alexandria", "solid GeSe₂ from the Materials Project"], "adds_to_formation_energy_eV": 0.06}}, "structure": {"cell": {"a": 4.118, "c": 10.044}, "sites": [["Ge", "1a", 0, 0, 0], ["Ge", "2d", "1/3", "2/3", 0.3473], ["Te", "2d", "1/3", "2/3", 0.8261], ["Se", "1b", 0, 0, 0.5]], "relaxed_in": "r²SCAN+rVV10", "starting_structure": "a calculated one from the Materials Project"}, "ground_state": {"method": "r²SCAN+rVV10", "program": "our DFT code", "energy_above_hull_meV_per_atom": 64, "magnetic_order": "none"}, "notes_on_the_results": {"notes": ["Charges from +2 to 0 were calculated, in a supercell of 54 atoms whose images lie 12.3 Å apart. There, at one mean-value k-point, away from Γ, VASP relaxed seven defect structures with PBEsol, and then, with r²SCAN+rVV10, the best at each charge that the defect held. A relaxation stops, often at its first step in the second functional, once it is predicted to gain under 4 meV more in the first or 8 meV in the second, and that gain is counted. One that runs out of steps may have up to 50 meV left. The size correction (after Kumagai and Oba) uses a static permittivity taken as over 200. In our DFT code's perturbation theory with r²SCAN a polar vibration is imaginary, at 117i cm⁻¹, perhaps only for want of k-points, and that vibration is taken as real and very soft. That functional gives this crystal a direct gap of only 0.15 eV, so the permittivity is a rough one, from a coarse k-mesh that avoids the points of high symmetry.", "Aligned by the mean electrostatic potential, HSE06's valence-band top lies 0.10 eV below r²SCAN+rVV10's, and its conduction-band bottom 0.16 eV above r²SCAN+rVV10's, whose gap is 0.16 eV with the supercell's settings. Spin–orbit coupling is left out, and may narrow that gap by up to a few tenths of an eV. Unless it is said below, a deep level stays put while those edges move, so its depth changes by that edge's shift.", "The level (+2/0) takes more than one electron at once (negative U), and there the charge +1 lies 0.28 eV higher.", "At a charge of +2, its 6 nearest Ge (at first 2.83 Å away) move about 0.2 Å outwards. At a charge of 0, its 6 nearest Ge (at first 2.83 Å away) move by up to 0.2 Å outwards and 0.4 Å inwards.", "These energies put the crystal 64 meV per atom above its competing phases of other formulas, so it is taken as level with them, which narrows the chemical potentials' range or fixes them.", "No run was made at a negative charge, since the search stops where PBEsol shows no level of the defect's own for more electrons, so such a state isn't ruled out. That near the valence-band top, and at so high a charge, (+2/0) may not lie in the gap at all, given the error of the correction for the cell's size.", "No growth is in equilibrium with so unstable a crystal. Its own atoms' chemical potentials are on average 0.06 eV higher than those that are used, and one element's may be many times that, which would shift the formation energies, but not the levels.", "The remaining notes are on the crystal's structure and ground state.", "Another structure of this formula, one from OQMD in space group P3m1, lies 19 meV per atom below the crystal.", "In r²SCAN+rVV10, a gap as narrow as this crystal's is often half the real one, or less."]}, "run_times": {"this_property": ["Our DFT code, r²SCAN single point, 2 runs (6 atoms): 5 s (72 k-points) and 6 s (243 k-points) on 4 vCPUs.", "Our DFT code, r²SCAN single point with band energies, 4 runs (6 atoms, 144 k-points): from 5 s (bands at 4 k-points) to 11 s (bands at 112 k-points) on 4 vCPUs, summing to 30 s.", "Our DFT code, HSE06 single point with band energies, 2 runs (6 atoms, 144 k-points): 52 s (bands at 3 k-points) and 2.4 min (bands at 8 k-points) on 16 vCPUs.", "Our DFT code, r²SCAN DFPT permittivity and Born charges with their ground state (6 atoms, 81 k-points): 4.1 min on 4 vCPUs (Intel Xeon 6975P-C).", "Our DFT code, r²SCAN DFPT Γ-point phonons with their ground state (6 atoms, 81 k-points): 5.7 min on 4 vCPUs (Intel Xeon 6975P-C).", "pydefect, finite-size charge corrections, 6 runs: 2 to 3 s each on 4 vCPUs, summing to 13 s.", "Its runs, timed or not, include those on the perfect crystal, and any on an element, but not those behind its hull of competing phases."]}}